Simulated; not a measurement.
{"formula": "LaGaN", "space_group": "R-3m", "property": "electric field gradients and quadrupole couplings", "method": {"name": "r²SCAN", "program": "dft", "known_error": "In our tests on 74 crystals, 83 quadrupole couplings of various elements lay typically 10% from the measured ones, and within 25% four times in five, though small ones can be far off."}, "notes": ["The gradients are for atoms at rest. Vzz is the tensor's principal value of largest size. A coupling is the size of eQVzz/h, for the isotope's tabulated quadrupole moment Q (Stone, IAEA, INDC(NDS)-0833, 2021)."], "caution": "Some of these results are doubtful; see the notes after them.", "values": {"sites": {"La": {"Vzz_1e21_V_per_m2": 1.7, "asymmetry": 0.0, "isotope": "139La", "quadrupole_coupling_size_MHz": 8.49, "highest_NQR_line_MHz": 1.82}, "Ga": {"Vzz_1e21_V_per_m2": 2.45, "asymmetry": 0.0, "Vzz_axis": "along c (towards a neighbouring N)", "isotope": "69Ga", "quadrupole_coupling_size_MHz": 10.1, "highest_NQR_line_MHz": 5.06}, "N": {"Vzz_1e21_V_per_m2": 3.24, "asymmetry": 0.0, "isotope": "14N", "quadrupole_coupling_size_MHz": 1.6, "highest_NQR_line_MHz": 1.2}}}, "structure": {"cell": {"a": 4.38, "c": 20.887}, "sites": [["La", "6c", 0, 0, 0.1036], ["Ga", "6c", 0, 0, 0.3183], ["N", "6c", 0, 0, 0.2198]], "relaxed_in": "r²SCAN", "starting_structure": "a guess, made by putting other elements into another crystal's structure, and relaxing or resizing it with learned potentials"}, "ground_state": {"method": "r²SCAN", "program": "dft", "energy_above_hull_meV_per_atom": 0, "magnetic_order": "none"}, "notes_on_the_results": {"notes": ["By Löwdin's projections, Ga's p orbital along the axis of Vzz holds 0.57 electrons, and the two across it 0.78 each on average. These counts move charge from anions to cations, so they compare only between sites with like neighbours, and to about 0.03 electron. In our tests such counts followed large changes of a gradient, but not always those of about 10%.", "At La and N, a coarser mesh of k-points may change the gradient by up to a quarter, or by 0.04 × 10²¹ V/m² where it is small.", "The remaining notes are on the crystal's structure and ground state.", "The ground state's bands, in r²SCAN, touch or overlap only slightly, and that functional can close a real gap."]}, "run_times": {"this_property": ["r²SCAN single point with electric field gradients (6 atoms, 4,000 k-points): 10 s on 16 vCPUs (AMD EPYC).", "r²SCAN single point with electric field gradients (6 atoms, 1,728 k-points): 20 s on 4 vCPUs (AMD EPYC).", "r²SCAN single point (6 atoms, 864 k-points): 14 s on 4 vCPUs (AMD EPYC).", "Together these used 4.9 vCPU-minutes."]}}